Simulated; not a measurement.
{"formula": "LaRh4O8", "space_group": "R-3m", "property": "electric field gradients and quadrupole couplings", "method": {"name": "r²SCAN", "program": "dft", "known_error": "In our tests on 74 crystals, none a known magnet or with a U, 83 quadrupole couplings lay typically 10% from the measured ones, but small ones can be far off, and in four salts with nearly degenerate d orbitals Fe's Mössbauer splittings were mostly 1.6 to 3 times too large."}, "notes": ["The gradients are for atoms at rest. Vzz is the tensor's principal value of largest size. A coupling is the size of eQVzz/h, for the isotope's tabulated quadrupole moment Q (Stone, IAEA, INDC(NDS)-0833, 2021). A site's number counts its element's sites in the structure's order.", "The gradients are those of the magnetic state, whose order, uneven filling of the orbitals or slight distortion can give a site a gradient or an asymmetry that the structure's symmetry forbids. Where it makes a site's atoms differ, the largest is given. An NQR line leaves out the hyperfine field of that order, which would split it.", "The remaining notes are on the crystal's structure and ground state.", "Without a U, r²SCAN can turn an insulating oxide or halide with moments into a metal.", "r²SCAN can give a metal moments that are too large, or that the real one lacks, and can choose the wrong order."], "caution": "The crystal's structure or ground state is in some doubt; see the notes after the results.", "structure": {"cell": {"a": 6.156, "c": 16.311}, "sites": [["La", "3a", 0, 0, 0], ["Rh", "3b", 0, 0, 0.5], ["Rh", "9d", 0.5, 0, 0.5], ["O", "6c", 0, 0, 0.2228], ["O", "18h", 0.1664, 0.8336, 0.5626]], "relaxed_in": "r²SCAN", "starting_structure": "a calculated one from the Alexandria database"}, "values": {"sites": {"La": {"Vzz_1e21_V_per_m2": -12.2, "asymmetry": 0.0, "Vzz_axis": "along c", "isotope": "139La", "quadrupole_coupling_size_MHz": 60.8, "highest_NQR_line_MHz": 13.0}, "Rh1": {"Vzz_1e21_V_per_m2": 2.75, "asymmetry": 0.0}, "Rh2": {"Vzz_1e21_V_per_m2": 6.29, "asymmetry": 0.4}, "O1": {"Vzz_1e21_V_per_m2": -3.48, "asymmetry": 0.0, "isotope": "17O", "quadrupole_coupling_size_MHz": 2.16, "highest_NQR_line_MHz": 0.647}, "O2": {"Vzz_1e21_V_per_m2": -3.58, "asymmetry": 0.28, "isotope": "17O", "quadrupole_coupling_size_MHz": 2.22, "highest_NQR_line_MHz": 0.656}}}, "ground_state": {"method": "r²SCAN", "program": "dft", "energy_above_hull_meV_per_atom": 60, "magnetic_order": "ferromagnetic", "kind_of_order_is_decided_in_this_method": false}, "notes_on_the_results": {"notes": ["At Rh1, Rh2, O1 and O2, a coarser mesh of k-points may change the gradient by up to a quarter, or by 0.04 × 10²¹ V/m² where it is small.", "The remaining notes are on the crystal's structure and ground state.", "The magnetic order is undecided, since a rougher run with opposed spins, which are slight within the atomic spheres, ended near or below parallel spins and wasn't followed up.", "The ground state's Fermi level lies about 0.3 eV below a gap of about 1.5 eV, with 1 hole between them for every 13 atoms."]}, "run_times": {"this_property": ["r²SCAN single point with electric field gradients, 2 runs (13 atoms, spin-polarised): 18 s (8×8×8 k-mesh) and 38 s (11×11×11 k-mesh) on 16 vCPUs (AMD EPYC)."]}}